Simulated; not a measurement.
{"formula": "EuYCuSeS2", "space_group": "Cmcm", "property": "refractive index and optical absorption", "method": {"name": "r²SCAN by independent particles, moved to HSE06's gap, without excitons, local fields, phonons or spin–orbit coupling", "program": "dft", "known_error": "We have no test on magnets, and in our tests on 54 other crystals with direct gaps over 1.2 eV, it missed the refractive index measured below the gap by 3% on average."}, "notes": ["The onsets share the error of HSE06's gap. In our tests on three rock-salt chalcogenides of divalent europium, HSE06's gap was 1 to 1.5 eV narrower than the measured one, and we have no test on its other compounds.", "Coordinates of k are in the reciprocal axes of the conventional cell.", "The remaining notes are on the crystal's structure and ground state.", "r²SCAN can make the volume of a compound of divalent Eu 5% too small.", "r²SCAN puts europium's filled 4f states too high, so the real gap may be much wider than r²SCAN's.", "r²SCAN can choose the wrong magnetic order, or give one to a crystal that really has none."], "caution": "Some of these results are doubtful; see the notes after them.", "structure": {"cell": {"a": 3.943, "b": 13.091, "c": 10.51}, "sites": [["Eu", "4c", 0, 0.2352, 0.25], ["Y", "4a", 0, 0, 0], ["Cu", "4c", 0, 0.5262, 0.25], ["Se", "4c", 0, 0.9124, 0.25], ["S", "8f", 0, 0.3669, 0.5752]], "relaxed_in": "r²SCAN", "starting_structure": "a calculated one from the Open Quantum Materials Database"}, "values": {"refractive_index_at_long_wavelengths": 2.61, "electronic_permittivity": 6.82, "refractive_index_at_589_nm": 2.46, "refractive_index_at_589_nm_by_polarisation": {"along a": 2.44, "along b": 2.49, "along c": 2.47}, "birefringence_at_long_wavelengths": 0.151, "birefringence_at_589_nm": 0.051, "abbe_number": null, "onset_of_direct_absorption_at_1_per_μm_eV": 1.51, "onset_above_band_gap_eV": 0.02, "onset_of_direct_absorption_at_10_per_μm_eV": 1.62, "direct_absorption_at_589_nm_per_μm": 8.6, "efficiency_of_an_ideal_solar_cell_0.5_μm_thick_by_direct_absorption_percent": 31.2}, "ground_state": {"method": "r²SCAN", "program": "dft", "energy_above_hull_meV_per_atom": 18, "magnetic_order": "ferromagnetic", "kind_of_order_is_decided_in_this_method": false}, "notes_on_the_results": {"notes": ["Every transition is moved up by 1.32 eV, which makes the least direct gap 1.51 eV, as in HSE06. That is also its band gap, to within 0.02 eV.", "The transition across r²SCAN's least direct gap, at a point near k = (0, 0.78, 0), is weak: its Kane energy 2|p|²/m is 0.05 eV, as a mean over polarisations (0.15 along a, 0.00 along b and 0.00 along c). That is summed over the 2 transitions within about 0.03 eV of the lowest. The first transition at that point whose mean Kane energy is 1 eV or more lies 1.99 eV higher.", "The polarisations' onsets lie close together: their spread, from where one reaches 1 per μm to where all do, is 0.06 eV.", "Up to 9 eV, the mean ε₂, smoothed by 0.1 eV, has peaks of 3.3 at 1.7 eV, 1.9 at 3.2 eV, 11 at 5.0 eV and 7.8 at 8.6 eV.", "Light of 589 nm lies above the direct gap, so the index there is the real part of a complex one, which we haven't tested and which can change fast with the wavelength. The mean index doesn't rise from 656 nm to 486, where it is 2.58 and 2.56, so it has no Abbe number.", "Sunlight (AM1.5G) offers 29.1 mA/cm² above the band gap of 1.50 eV, of which a film 500 nm thick on a mirror, with no reflection at its front, absorbs 28.4. With only the radiative loss of a perfect absorber with that gap, a film's efficiency would be 31.2%. That is as uncertain as the absorption near the edge.", "The shift exceeds the gap that it corrects, so the strength of the absorption near the edge is uncertain. Where that absorption is strong, the index is uncertain too, even at long wavelengths. In a magnet one shift for all transitions is crude, and those within an ion's own shell, which colour many such crystals, are missing. r²SCAN misplaces the f levels of Eu, so the transitions from or to them are unreliable.", "The remaining notes are on the crystal's structure and ground state.", "The magnetic order is undecided, since the lowest states are too close to rank with confidence."]}, "run_times": {"this_property": ["HSE06 single point with band energies (12 atoms, 24 k-points, bands at 5 k-points, spin-polarised): 25 s on 16 vCPUs (AMD EPYC).", "r²SCAN single point with independent-particle optics (12 atoms, 180 k-points, 90-point k-mesh for the optics, 167 bands, k·p interpolation between the k-points, spin-polarised): 81 s on 16 vCPUs (Intel Xeon).", "r²SCAN single point with independent-particle optics (12 atoms, 180 k-points, 1 k-point for the optics, 50 empty bands, spin-polarised): 65 s on 16 vCPUs (Intel Xeon).", "Together these used 46 vCPU-minutes."]}}